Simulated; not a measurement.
{"formula": "MnV4S8", "space_group": "C2/m", "property": "refractive index and optical absorption", "method": {"name": "r²SCAN by independent particles, moved to HSE06's gap, without excitons, local fields, phonons or spin–orbit coupling", "program": "dft", "known_error": "We have no test on magnets, and in our tests on 54 other crystals with direct gaps over 1.2 eV, it missed the refractive index measured below the gap by 3% on average."}, "notes": ["HSE06 can open a false gap in a magnetic chalcogenide, pnictide or intermetallic compound of V, Cr, Fe, Co or Ni that is really a metal, or make a real gap far too wide: in one of our tests three times the measured one.", "The onsets share the error of HSE06's gap. In our tests on 44 magnetic insulators of 3d metals, HSE06 missed the measured gap, mostly an edge of absorption, by 0.7 eV on average, and was usually too wide.", "The remaining notes are on the crystal's structure and ground state.", "r²SCAN can choose the wrong magnetic order, or give one to a crystal that really has none."], "caution": "Some of these results are doubtful; see the notes after them.", "values": {"refractive_index_at_long_wavelengths": 3.83, "electronic_permittivity": 14.7, "refractive_index_at_589_nm": 3.58, "refractive_index_at_589_nm_by_polarisation": {"at 19° from a": 3.09, "along b": 3.63, "at 25° from c": 3.98}, "birefringence_at_long_wavelengths": 0.655, "birefringence_at_589_nm": 0.886, "abbe_number": null, "onset_of_direct_absorption_at_1_per_μm_eV": 1.11, "onset_above_band_gap_eV": 0.01, "onset_of_direct_absorption_at_10_per_μm_eV": 1.12, "direct_absorption_at_589_nm_per_μm": 35, "efficiency_of_an_ideal_solar_cell_0.5_μm_thick_by_direct_absorption_percent": 32.8}, "structure": {"cell": {"a": 11.725, "b": 6.782, "c": 8.154, "beta": 134.43}, "sites": [["Mn", "2a", 0, 0, 0], ["V", "4h", 0, 0.2792, 0.5], ["V", "4i", 0.2751, 0, 0.0394], ["S", "4i", 0.0107, 0, 0.3178], ["S", "4i", 0.4487, 0, 0.6604], ["S", "8j", 0.2174, 0.2514, 0.1724]], "relaxed_in": "r²SCAN", "starting_structure": "a calculated one from the Alexandria database"}, "ground_state": {"method": "r²SCAN", "program": "dft", "energy_above_hull_meV_per_atom": 6, "magnetic_order": "antiferromagnetic"}, "notes_on_the_results": {"notes": ["Every transition is moved up by 0.78 eV, which makes the least direct gap 1.11 eV, as in HSE06. That is also its band gap, to within 0.02 eV.", "The transition across r²SCAN's least direct gap is weak: its Kane energy 2|p|²/m is 0.03 eV, as a mean over polarisations. No transition at that point up to 3.0 eV higher has a mean Kane energy of 1 eV. But absorption is strong just above that gap, so the transition across the least direct gap doesn't describe the edge.", "Up to 8 eV, the mean ε₂, smoothed by 0.1 eV, has peaks of 13 at 1.7 eV and 10 at 3.5 eV.", "Light of 589 nm lies above the direct gap, so the index there is the real part of a complex one, which we haven't tested and which can change fast with the wavelength. The mean index doesn't rise from 656 nm to 486, where it is 3.69 and 2.78, so it has no Abbe number.", "Sunlight (AM1.5G) offers 44.2 mA/cm² above the band gap of 1.10 eV, of which a film 500 nm thick on a mirror, with no reflection at its front, absorbs 44.1. With only the radiative loss of a perfect absorber with that gap, a film's efficiency would be 32.8%. That is as uncertain as the absorption near the edge.", "The shift exceeds the gap that it corrects, so the strength of the absorption near the edge is uncertain. Where that absorption is strong, the index is uncertain too, even at long wavelengths. In a magnet one shift for all transitions is crude, and those within an ion's own shell, which colour many such crystals, are missing. Its magnetic order, with its orbitals, has less symmetry than the given structure, and so adds to any difference between polarisations. Domains, or warmth, would average that part out.", "The remaining notes are on the crystal's structure and ground state.", "The crystal lies 6 meV per atom above another structure of this formula, one built by analogy in space group P-1.", "In its magnetic order, a distortion shifts atoms by up to 0.04 Å, which is averaged out in the structure that is given.", "Calculated moments can open a gap as narrow as this crystal's in one that is really a metal, as r²SCAN's do in TaSe₂, though a real gap may also be wider."]}, "run_times": {"this_property": ["HSE06 single point with band energies (26 atoms, 18 k-points, bands at 6 k-points, spin-polarised): 86 s on 16 vCPUs (AMD EPYC).", "r²SCAN single point with independent-particle optics (26 atoms, 180 k-points, 257 bands, k·p interpolation between the k-points, spin-polarised): 8.4 min on 16 vCPUs (Intel Xeon).", "r²SCAN single point with independent-particle optics (26 atoms, 180 k-points, 1 k-point for the optics, 81 empty bands, spin-polarised): 2.7 min on 16 vCPUs (Intel Xeon).", "Together these used 3.4 vCPU-hours."]}}